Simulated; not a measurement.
{"fragment": "HCN", "formula": "CHN", "face": "ε-TaN(10-11)", "about": "Part of a network of reactions for the thermal atomic layer deposition of TaN on itself. The slab was cut from the crystal at rev-vdW-DF2's lattice (a = 5.210, c = 2.913 Å), and is 9.2 Å thick, with its lowest 58% of atoms held and N outermost. In rev-vdW-DF2 it had the lowest surface energy of 12 endings with the film's own formula, of 4 low-index faces that aren't polar, each in its smallest cell. In rev-vdW-DF2's tests of this slab with Cl, CO and an adatom, a finer k-mesh than the energies' moved an energy of adsorption by up to 0.02 eV (0.7%), a wider cell (where the site was the same) by 0.006 eV (0.3%), and more held layers by 0.03 eV (1.1%), where the percentages are of those energies' mean size. Vibrations are taken on a rigid slab, so by the reduced mass the stretch of a bond to one of its N, other than H's, can be a quarter or more too low. The film is taken to be this form of the crystal, though it may grow in another, or be amorphous.", "method": "Plane-wave PAW DFT. rev-vdW-DF2 made the structures and vibrations, from starts that learned potentials proposed, and r²SCAN+rVV10, optB88-vdW and RPBE are single points on those structures. optB88-vdW is close kin to rev-vdW-DF2, so their agreement shows little, and RPBE has no dispersion, so it binds large fragments too weakly. A star marks what is adsorbed. Each fragment is alone in its cell on a clean face, where a film that grows is crowded and rough. Energies are electronic, with no zero-point energy unless they say so. The slab is Ta48N48, with its lowest 56 atoms held, in a cell of 1.12 nm² by 25 Å, with a dipole correction. Its k-mesh is 2×2 shifted for structures and 3×3 shifted for energies, which are extrapolated from a Gaussian smearing of 0.2 eV. Each energy had a search for lower electronic states. rev-vdW-DF2's also tested for a magnet, and the other methods have spin only where it found one. Free molecules and solids were relaxed in rev-vdW-DF2 too, in cells and meshes of their own, and each method has one cutoff for them and the slab. Atoms count as bonded within 1.22 times the sum of their covalent radii plus 0.1 Å, and hollows of different stacking aren't told apart. Wavenumbers are with the slab held still, so by the reduced mass the stretch of a bond to one of its atoms is too low, by up to about half where that atom is much the lighter.", "search": "The learned potential PET-MAD relaxed 40 starts, which were made by docking it at random sites. It then tried 16 changes to the lowest. Another learned potential relaxed 96 more starts. DFT relaxed 5 of the proposed structures.", "known_errors": ["Against 9 binding energies of H, O and small molecules on Ru, Rh and Ir, derived from measurements, the mean absolute error was 0.33 eV (29% of the mean size) in rev-vdW-DF2, 0.49 (43%) in r²SCAN+rVV10, 0.33 (29%) in optB88-vdW and 0.29 (25%) in RPBE. In rev-vdW-DF2, all of them were too strong. RPBE's error is mostly that of NH₃ and two alkanes, which it binds too weakly or not at all. In rev-vdW-DF2, 7 differences between them of over 0.2 eV (0.61 on average) were 25% off, and 100% had the right sign. So rev-vdW-DF2 missed our pass mark (0.2 eV and 25%, with differences under 50% off and 85% right in sign). Trends between faces are barely tested. No measured case had a halogen, a precursor or a large ligand, or was on Mo or a compound.", "A random 75 early fragments were searched again, about three times as hard and from another seed. In rev-vdW-DF2 that found a state over 0.1 eV lower (3% of a mean formation energy) in 6 of them, by at most 0.8 eV. The larger ones among them had had about 50 to 65 starts on PET-MAD, where later ones have 112."], "first_starts_that_became_something_else_on_PET-MAD": {"CN* + H*": 1}, "adsorption_energy_eV": {"reaction": "HCN(g) → HCN*", "rev-vdW-DF2": -3.3, "r²SCAN+rVV10": -3.65, "optB88-vdW": -3.25, "RPBE": -2.44, "range": "1.21 eV, 38% of their mean size (0.40 eV without RPBE)", "signs": "agree"}, "formation_energy_eV": {"reaction": "CH4(g) + NH3(g) → HCN* + 3 H2(g)", "rev-vdW-DF2": -0.09, "r²SCAN+rVV10": -0.07, "optB88-vdW": -0.15, "RPBE": 0.76, "range": "0.91 eV, 340% of their mean size (0.08 eV without RPBE)", "signs": "differ, but only by RPBE's"}, "desorption": {"about": "Whole, by detailed balance with an ideal gas, assuming that every collision sticks with no barrier, on 15 sites a nm². It may react sooner. The adsorbate's atoms vibrate harmonically on a rigid slab, with imaginary modes and those under 50 cm⁻¹ raised to that, which understates the entropy of what is loosely bound.", "°C": [200, 300, 400], "rev-vdW-DF2_zero_point_change_on_adsorbing_eV": 0.07, "free_energy_of_adsorption_at_10_Pa_eV": {"rev-vdW-DF2": [-2.02, -1.76, -1.5], "r²SCAN+rVV10": [-2.38, -2.11, -1.85], "optB88-vdW": [-1.97, -1.71, -1.45], "RPBE": [-1.17, -0.91, -0.65]}, "log10_rate_constant_per_s": {"rev-vdW-DF2": [-17.4, -11.3, -7.1], "r²SCAN+rVV10": [-21.1, -14.4, -9.7], "optB88-vdW": [-16.8, -10.9, -6.7], "RPBE": [-8.3, -3.8, -0.7], "range": [12.8, 10.6, 9.0], "range_without_RPBE": [4.3, 3.5, 3.0]}}, "in_rev-vdW-DF2": {"bonded": "C to 3 Ta; N to 3 Ta", "bonds_to_the_slab_Å": {"C1–Ta(s)": [2.17, 2.38, 2.72], "N3–Ta(s)": [2.11, 2.12, 2.31]}, "own_bonds_Å": {"C1–H2": 1.11, "C1–N3": 1.4}, "bader_charge_e": -1.6, "bader_charges_e": {"C1": -0.33, "H2": 0.04, "N3": -1.31}, "work_function_eV": {"clean": 4.28, "with_it": 4.33}, "d_band_centre_of_the_bonded_atoms_when_clean_eV": 0.9, "largest_move_of_a_slab_atom_Å": 0.16, "wavenumbers_cm-1": "241 375 437 510 557 759 1083 1136 2900", "poses_and_their_eV_above_it_on_the_structures_mesh": [["C to 3 Ta; N to 3 Ta", 0.0], ["C to 3 Ta; N to 2 Ta", 0.1], ["C to 3 Ta; N to 2 Ta", 0.14], ["C to 2 Ta; N to 3 Ta", 0.4], ["C to 2 Ta; N to 3 Ta", 0.5]], "structure_Å": "C1 0.00 0.00 0.68; H2 0.45 0.02 1.69; N3 -0.43 -1.27 0.26; Ta(s) 1.29 -0.73 -1.18; Ta(s) -2.16 -0.72 -0.80; Ta(s) -0.01 1.82 -0.51; Ta(s) 0.01 -3.20 -0.51"}, "run_times": ["a search for a fragment's poses with the learned potential PET-MAD (99 atoms): 316 s on 16 vCPUs (Intel Xeon).", "relaxations with a learned potential, and not DFT (99 atoms): 9 s on one shared H100.", "rev-vdW-DF2 relaxation of a slab, 6 runs (96 to 99 atoms): 72 to 340 s each on 16 vCPUs (AMD EPYC, Intel Xeon).", "rev-vdW-DF2 single point on a slab, with a search for lower electronic states, 4 runs (96 to 99 atoms): 51 to 1,028 s each on 16 vCPUs (AMD EPYC, Intel Xeon).", "r²SCAN+rVV10 single point on a slab, with a search for lower electronic states, 2 runs (96 to 99 atoms): 514 to 546 s each on 16 vCPUs (Intel Xeon).", "optB88-vdW single point on a slab, with a search for lower electronic states, 2 runs (96 to 99 atoms): 78 to 242 s each on 16 vCPUs (AMD EPYC, Intel Xeon).", "RPBE single point on a slab, with a search for lower electronic states, 2 runs (96 to 99 atoms): 109 to 153 s each on 16 vCPUs (Intel Xeon).", "rev-vdW-DF2 force constants of an adsorbate by finite differences in the DFT code (99 atoms): 357 s on 16 vCPUs (AMD EPYC)."]}